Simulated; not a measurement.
{"formula": "LaHo2TaO7", "space_group": "Cmcm", "property": "relaxed structure and formation energy", "method": {"name": "r²SCAN", "program": "our DFT code", "known_error": "On compounds of trivalent lanthanides with 4f in the core in our tests, it missed measured volumes by 1.5% and five formation enthalpies by 0.1 eV per atom on average. Its competing phases and elements may have used any of our builds. Put on one zero, their energies agreed within 0.13 meV per atom in nine of ten, but about one magnetic run in fifty ended in another state."}, "notes": ["A learned potential took the relaxation's first steps, and DFT finished it. No distortion of lower symmetry was looked for, except any that an order of spins or orbitals brings, so the crystal may be unstable against one.", "The values with spin–orbit coupling rest on a further run, with no atom moved. All the others leave it out. In our tests on six compounds, our DFT code and VASP differed by 0.01 eV per atom on average in the coupling's effect on the formation energy.", "The hull is built from a list of measured and predicted phases of these elements, in the same method. Most of those were relaxed by a learned potential and then loosely by DFT, which in a few left the potential's cell as it was.", "A label such as O1 counts that element's sites, in the structure's order.", "Our list of phases has no other structure of this formula, so none was compared.", "Ho is calculated as trivalent, with its 4f electrons held in the core, so their moment and levels are left out. Its PAW file is pslibrary's, regenerated with an added f projector that was set by agreement with VASP.", "Holding 4f in the core leaves false steps in formation energy from one lanthanide to the next. In our tests against measurement, and relative to La₂O₃, the sesquioxides in plain r²SCAN are bound too weakly by 0.4 eV for each Pr, 0.25 for Nd and 0.1 for Sm, and too strongly by up to 0.1 for Tb to Er and 0.2 for Tm. Gd's and Lu's, with 4f in the valence, are 0.15 and 0.2 too weak on that scale. The steps are smaller in alloys. The energy above the hull mostly cancels these steps. A frozen 4f shell overstates the lanthanides' contraction. In our r²SCAN tests against measured cells, insulators' volumes were typically 2% too large with Pr or Nd and 1 to 2% too small with Dy to Tm, against 0.5% too large with Y, La or Lu.", "The gap in r²SCAN is usually too narrow, but the 4f levels that are left out, above all Pr's and Tb's, can really lie inside a wide gap, and make the real one narrower still.", "With spin–orbit coupling a gap in r²SCAN is usually too narrow, so it needn't be nearer the real one than the gap without.", "Its values with spin–orbit coupling are our DFT code's without it, plus the changes that VASP finds in r²SCAN, since our DFT code can't add it with our PAW files that hold 4f electrons in the core."], "structure": {"cell": {"a": 7.52, "b": 10.523, "c": 7.565}, "sites": [["La", "4a", 0, 0, 0], ["Ho", "8g", 0.2326, 0.2664, 0.25], ["Ta", "4b", 0, 0.5, 0], ["O", "4c", 0, 0.1456, 0.25], ["O", "4c", 0, 0.4357, 0.25], ["O", "4c", 0, 0.8601, 0.25], ["O", "16h", 0.192, 0.3734, 0.5328]], "relaxed_in": "r²SCAN", "before_relaxation": {"source": "a guess, made by putting other elements into another crystal's structure, and relaxing or resizing it with learned potentials", "space_group": "Cmcm", "cell": {"a": 7.522, "b": 10.56, "c": 7.574}, "sites": [["La", "4a", 0, 0, 0], ["Ho", "8g", 0.2331, 0.2656, 0.25], ["Ta", "4b", 0, 0.5, 0], ["O", "4c", 0, 0.145, 0.25], ["O", "4c", 0, 0.4356, 0.25], ["O", "4c", 0, 0.8612, 0.25], ["O", "16h", 0.1925, 0.3735, 0.5333]]}}, "values": {"formation_energy_eV_per_atom": -3.752, "energy_above_hull_meV_per_atom": 0, "band_gap_eV": 4.18, "gap_is_direct": false, "least_direct_gap_eV": 4.44, "density_g_per_cm3": 8.45, "volume_Å3_per_atom": 13.61, "magnetic_order_without_4f_moments": "none", "formation_energy_with_spin_orbit_eV_per_atom": -3.737, "band_gap_with_spin_orbit_eV": 4.06, "least_direct_gap_with_spin_orbit_eV": 4.26, "dimensions_of_bonding": 3, "is_polar": false, "nearest_neighbours_Å": {"Ta–O": 1.98, "Ho–O": 2.16, "La–O": 2.4}, "neighbours": {"La": "8 O (2 at 2.40, 2 at 2.43 and 4 at 2.68 Å) [distorted LaO₈ cube]", "Ho": "7 O at 2.16 to 2.50 Å", "Ta": "6 O (4 at 1.98 and 2 at 2.01 Å) [TaO₆ octahedron, angles 84 to 96°]", "O1 and O3": "2 Ho at 2.16 to 2.24 Å and 2 La at 2.40 to 2.43 Å", "O2": "2 Ta at 2.01 Å (141° apart) and 2 Ho at 2.50 Å", "O4": "1 Ta at 1.98 Å, 2 Ho at 2.28 and 2.44 Å and 1 La at 2.68 Å"}, "shortest_distances_of_other_pairs_Å": {"Ho–Ho": 3.5, "Ho–Ta": 3.56, "La–Ho": 3.7, "La–Ta": 3.76, "La–La": 3.78, "Ta–Ta": 3.78}, "lowest_mixture_of_other_formulas": [{"formula": "Ho3TaO7", "space_group": "P-1", "share_of_atoms": 0.667, "formation_energy_eV_per_atom": -3.763, "structure_is_by_analogy": true}, {"formula": "La3TaO7", "space_group": "Cmcm", "share_of_atoms": 0.333, "formation_energy_eV_per_atom": -3.646, "structure_is_from": "the Materials Project"}], "energy_above_that_mixture_meV_per_atom": -28}, "notes_on_the_results": {"notes": ["Through its 8 O, La shares edges with 2 La, 8 Ho and 2 Ta. Through its 7 O, Ho shares edges with 4 La, 3 Ho and 2 Ta, and corners with 1 Ho and 2 Ta. Through its 6 O, Ta shares edges with 2 La and 4 Ho, and corners with 4 Ho and 2 Ta (Ta–O–Ta 141°).", "The formation energy is relative to double hcp La, hcp Ho (taken without spin, though weak 5d moments would lower that metal by about 20 meV per atom in r²SCAN with 4f frozen), bcc Ta and O₂ molecules.", "The relaxed crystal is itself among the listed phases, one built by analogy with a form of Dy₂YTaO₇.", "No moments survive from a start with parallel spins.", "The band gap is indirect, from the zone-boundary point k = (0, 1, 0) to Γ. The least direct gap lies at Γ. Here k is in the reciprocal axes of the conventional cell.", "In VASP's r²SCAN, the gap with spin–orbit coupling is 4.07 eV, against 4.19 eV without it. Its band edges weren't searched for again with spin–orbit coupling, so its gap with that may be too wide."]}, "run_times": {"relaxation_and_ground_state": ["The learned potential PET-OMat, first guess at the structure, which DFT may not use (22 atoms): 11 s on 4 vCPUs (AMD EPYC).", "Our DFT code, r²SCAN single point, 2 runs (22 atoms): 14 s (36 k-points, spin-polarised) and 18 s (128 k-points) on 4 vCPUs (Intel Xeon).", "Our DFT code, r²SCAN relaxation (22 atoms, 36 k-points, 6 steps): 10 s on 16 vCPUs (Intel Xeon).", "Our DFT code, r²SCAN single point with band energies (22 atoms, 36 k-points, bands at 53 k-points): 12 s on 16 vCPUs (Intel Xeon).", "Our DFT code, r²SCAN single point with band energies (22 atoms, 36 k-points, bands at 18 k-points): 14 s on 4 vCPUs (Intel Xeon)."]}}